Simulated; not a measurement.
{"formula": "Zr2FeGa3", "space_group": "P6_3/mmc", "property": "magnetocrystalline anisotropy and orbital moments", "method": {"name": "r²SCAN with spin–orbit coupling, in the projected form, by second variation, summed by tetrahedra, without the spins' canting", "program": "dft", "known_error": "On 20 ferromagnetic metals in our tests, given their measured structures and orders, it had the measured easy direction for 16 and the anisotropy constant within a factor of two for 10, but another order can reverse its sign. r²SCAN has no unique form for spins that can tilt. On 60 random magnets with small cells, in the DFT code but with smearing, older PAW data and coarser k-meshes, the spin–orbit part in its multicollinear form, which we trust less, differed from the projected form's by a median of 21%, and had the other sign for 6."}, "notes": ["The anisotropy is for 0 K, and includes the dipolar energy. We haven't tested the orbital moments against measurements.", "The remaining notes are on the crystal's structure and ground state.", "r²SCAN puts the magnetic metals Cr, Fe and Co too low in energy beside many of their compounds, so one that has been made can seem unstable, most of all where that element is among its competing phases.", "r²SCAN can give a metal moments that are too large, or that the real one lacks, and can choose the wrong order."], "caution": "The crystal's structure or ground state is in some doubt; see the notes after the results.", "structure": {"cell": {"a": 5.222, "c": 8.373}, "sites": [["Zr", "4f", "1/3", "2/3", 0.0595], ["Fe", "2a", 0, 0, 0], ["Ga", "6h", 0.8318, 0.6636, 0.25]], "relaxed_in": "r²SCAN", "starting_structure": "a calculated one from the Alexandria database"}, "values": {"anisotropy_constant_MJ_per_m3": -1.02, "anisotropy_energy_meV_per_magnetic_atom": -0.63, "easy_plane_at_right_angles_to": "c", "direction_is_clear_of_the_k_point_error": true, "orbital_moments_μB": {"spins along c": {"Zr": -0.002, "Fe": 0.065}, "spins along a": {"Zr": 0.002, "Fe": 0.064}}}, "ground_state": {"method": "r²SCAN", "program": "dft", "energy_above_hull_meV_per_atom": 57, "magnetic_order": "antiferromagnetic"}, "notes_on_the_results": {"notes": ["In the calculated order, spins are opposed in all of the Fe–Fe pairs at 4.19 Å and in 2/3 at 5.22 Å. The real crystal's pattern can be another.", "Spin–orbit coupling is added to the collinear state by second variation. In r²SCAN the spin moments within atomic spheres are Zr ±0.05, Fe ±2.72 μB.", "The spins lie in the plane at right angles to c. Along c they cost 0.63 meV per magnetic atom more, so K = −1.02 MJ/m³, to within about 0.01 from the k-points and how they are summed. Within the plane, a is easier than [120] by 0.07 meV per magnetic atom. The order has less symmetry than the crystal, and this is for the domain whose spins are reversed by the shortest step along [110] and kept by that along a.", "In meV per magnetic atom, the energy along a less that along c is made of −0.63 from spin–orbit coupling in second variation with smearing, +0.01 from removing the smearing and −0.01 from the dipolar fields between the atoms (without a sample's shape). Half the change in each element's spin–orbit energy is Zr −0.27, Fe −0.22, Ga −0.13. That splits what two elements cause together equally between them, and would add up to the first part if second order were exact.", "Orbital moments are means over a site's atoms, projected on orthogonalised (Löwdin) atomic orbitals, in second variation, and positive where parallel to the atom's spin.", "The dipolar part is summed over the spin density of the run without spin–orbit coupling. It leaves out each atom's field on itself, taking an atom to be all the points that lie nearest to it.", "In its projected form, r²SCAN sees the spin density only along the direction that is being tested, so a tilt of the spins away from that direction has no exchange field. Symmetry lets the spins cant when they lie along some of these directions. The projected form leaves out the energy of that canting, which can exceed the whole anisotropy, and reverse its sign.", "The finest k-mesh has 864 points. The directions' energies are summed on it by tetrahedra, which have no smearing but converge more slowly with the k-mesh. The density, the spin and orbital moments and the elements' shares have a Gaussian smearing of 0.1 eV. The PAW data and the cutoff, of 561 eV, are the defaults of the DFT code.", "The remaining notes are on the crystal's structure and ground state.", "A non-collinear magnetic order, of which none was calculated, is likely to be lower.", "In its magnetic order, a distortion strains the crystal by up to 0.3%, which is averaged out in the structure that is given."]}, "run_times": {"this_property": ["r²SCAN single point (24 atoms, 108 k-points, spin-polarised): 27 s on 8 vCPUs (Intel Xeon).", "NumPy and SciPy, dipolar sum over the spin density: 8 s on 8 vCPUs (Intel Xeon).", "r²SCAN single point with force-theorem magnetic anisotropy, continued from the converged state (24 atoms, 108 k-points, 864-point k-mesh for the non-self-consistent bands, spin-polarised): 5.6 min on 8 vCPUs (Intel Xeon).", "Together these used 49 vCPU-minutes."]}}